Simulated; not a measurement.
{"series": "H₂O splitting across the bonds of organosilicate glass (SiCOH) with CH₂ as a quarter of its bridges", "what_changes": "the bond", "about": "These values are gathered from the members' own records, and the series may have further members that aren't given here. A pair of members is compared in the methods that have both. The methods disagree on it if two put it in opposite orders, each by more than any stated margin, and it's otherwise too close to tell if one is within that margin. Signs are counted likewise. A percentage is null where the mean size is within the margin. Agreement between methods doesn't show that they're right.", "quantities": [{"quantity": "the lowest top over the free gas, in eV", "methods_and_checks": ["Plane-wave PAW DFT in VASP 6.6.1, at Γ, in periodic amorphous cells with no surface, which a learned potential quenched or annealed and DFT relaxed. The learned potential PET-MAD searched the bonds, and r²SCAN+rVV10 repeated a few. The other methods are single points at its structures. A molecule H–Y splits across a bond M–X, to give M–Y and X–H. It reacts, with no second one to help it, and energies have no zero-point term. A top is a path's highest saddle, and its barrier counts from the lowest minimum found before it, inside the film. A lowest value is among the few bonds that DFT repeated, and a typical one is a mean over about three near the potential's median. Energies over the free gas include the strain of making room in a cell of fixed volume, which a surface would spare, and which can outweigh the bonds' own energies in a dense film or for a large molecule. At a metal, Y usually ends among several cations, of which M is only one and needn't be the nearest, so a film's different bonds can give much the same products. In a silicate X may have no second Si, so that the reaction there cuts no bridge between two Si. These reactions missed our thin check against measurements: the lowest energies of reaction were about 1.1 eV (530%) too low, the measured ones lay between our lowest and typical ones, and one of three orders was wrong. In small molecules all four functionals put such tops about 0.2 eV (15%) under CCSD(T)'s, so their agreement doesn't bound the error. A typical value is also unsure by about 0.2 eV (11 to 27%), from the choice of bonds. In films with a metal, a harder search moved values by up to 0.4 eV (about half their size), and a large molecule's typical ones by far more."], "members": [{"member": "Si–C", "r²SCAN+rVV10": 1.47, "r²SCAN": 1.65, "rev-vdW-DF2": 1.53, "PBE0-D3(BJ)": 1.59}, {"member": "Si–O", "r²SCAN+rVV10": 0.74, "r²SCAN": 0.94, "rev-vdW-DF2": 0.76, "PBE0-D3(BJ)": 0.82}], "agreement": {"margin": 0.1, "all methods": {"on_each_member's_sign": {"agree": 2, "disagree": 0}, "on_each_pair's_order": {"agree": 1, "disagree": 0}}, "r²SCAN against r²SCAN+rVV10": {"on_each_member's_sign": {"agree": 2, "disagree": 0}, "on_each_pair's_order": {"agree": 1, "disagree": 0}, "mean_difference": 0.19, "mean_absolute_difference_as_percent_of_the_mean_size": 17.2, "mean_absolute_difference_in_changes_between_members_as_percent_of_their_mean_size": 2.7}, "rev-vdW-DF2 against r²SCAN+rVV10": {"on_each_member's_sign": {"agree": 2, "disagree": 0}, "on_each_pair's_order": {"agree": 1, "disagree": 0}, "mean_difference": 0.04, "mean_absolute_difference_as_percent_of_the_mean_size": 3.6, "mean_absolute_difference_in_changes_between_members_as_percent_of_their_mean_size": 5.5}, "PBE0-D3(BJ) against r²SCAN+rVV10": {"on_each_member's_sign": {"agree": 2, "disagree": 0}, "on_each_pair's_order": {"agree": 1, "disagree": 0}, "mean_difference": 0.1, "mean_absolute_difference_as_percent_of_the_mean_size": 9.0, "mean_absolute_difference_in_changes_between_members_as_percent_of_their_mean_size": 5.5}}}, {"quantity": "the barrier at the bond with the lowest top, in eV", "methods_and_checks": ["Plane-wave PAW DFT in VASP 6.6.1, at Γ, in periodic amorphous cells with no surface, which a learned potential quenched or annealed and DFT relaxed. The learned potential PET-MAD searched the bonds, and r²SCAN+rVV10 repeated a few. The other methods are single points at its structures. A molecule H–Y splits across a bond M–X, to give M–Y and X–H. It reacts, with no second one to help it, and energies have no zero-point term. A top is a path's highest saddle, and its barrier counts from the lowest minimum found before it, inside the film. A lowest value is among the few bonds that DFT repeated, and a typical one is a mean over about three near the potential's median. Energies over the free gas include the strain of making room in a cell of fixed volume, which a surface would spare, and which can outweigh the bonds' own energies in a dense film or for a large molecule. At a metal, Y usually ends among several cations, of which M is only one and needn't be the nearest, so a film's different bonds can give much the same products. In a silicate X may have no second Si, so that the reaction there cuts no bridge between two Si. These reactions missed our thin check against measurements: the lowest energies of reaction were about 1.1 eV (530%) too low, the measured ones lay between our lowest and typical ones, and one of three orders was wrong. In small molecules all four functionals put such tops about 0.2 eV (15%) under CCSD(T)'s, so their agreement doesn't bound the error. A typical value is also unsure by about 0.2 eV (11 to 27%), from the choice of bonds. In films with a metal, a harder search moved values by up to 0.4 eV (about half their size), and a large molecule's typical ones by far more."], "members": [{"member": "Si–C", "r²SCAN+rVV10": 1.99, "r²SCAN": 2.02, "rev-vdW-DF2": 2.03, "PBE0-D3(BJ)": 2.1}, {"member": "Si–O", "r²SCAN+rVV10": 1.27, "r²SCAN": 1.3, "rev-vdW-DF2": 1.26, "PBE0-D3(BJ)": 1.32}], "agreement": {"margin": 0.1, "all methods": {"on_each_member's_sign": {"agree": 2, "disagree": 0}, "on_each_pair's_order": {"agree": 1, "disagree": 0}}, "r²SCAN against r²SCAN+rVV10": {"on_each_member's_sign": {"agree": 2, "disagree": 0}, "on_each_pair's_order": {"agree": 1, "disagree": 0}, "mean_difference": 0.03, "mean_absolute_difference_as_percent_of_the_mean_size": 1.8, "mean_absolute_difference_in_changes_between_members_as_percent_of_their_mean_size": 0.0}, "rev-vdW-DF2 against r²SCAN+rVV10": {"on_each_member's_sign": {"agree": 2, "disagree": 0}, "on_each_pair's_order": {"agree": 1, "disagree": 0}, "mean_difference": 0.015, "mean_absolute_difference_as_percent_of_the_mean_size": 1.5, "mean_absolute_difference_in_changes_between_members_as_percent_of_their_mean_size": 6.9}, "PBE0-D3(BJ) against r²SCAN+rVV10": {"on_each_member's_sign": {"agree": 2, "disagree": 0}, "on_each_pair's_order": {"agree": 1, "disagree": 0}, "mean_difference": 0.08, "mean_absolute_difference_as_percent_of_the_mean_size": 4.9, "mean_absolute_difference_in_changes_between_members_as_percent_of_their_mean_size": 8.3}}}, {"quantity": "the lowest energy of reaction, in eV", "methods_and_checks": ["Plane-wave PAW DFT in VASP 6.6.1, at Γ, in periodic amorphous cells with no surface, which a learned potential quenched or annealed and DFT relaxed. The learned potential PET-MAD searched the bonds, and r²SCAN+rVV10 repeated a few. The other methods are single points at its structures. A molecule H–Y splits across a bond M–X, to give M–Y and X–H. It reacts, with no second one to help it, and energies have no zero-point term. A top is a path's highest saddle, and its barrier counts from the lowest minimum found before it, inside the film. A lowest value is among the few bonds that DFT repeated, and a typical one is a mean over about three near the potential's median. Energies over the free gas include the strain of making room in a cell of fixed volume, which a surface would spare, and which can outweigh the bonds' own energies in a dense film or for a large molecule. At a metal, Y usually ends among several cations, of which M is only one and needn't be the nearest, so a film's different bonds can give much the same products. In a silicate X may have no second Si, so that the reaction there cuts no bridge between two Si. These reactions missed our thin check against measurements: the lowest energies of reaction were about 1.1 eV (530%) too low, the measured ones lay between our lowest and typical ones, and one of three orders was wrong. In small molecules all four functionals put such tops about 0.2 eV (15%) under CCSD(T)'s, so their agreement doesn't bound the error. A typical value is also unsure by about 0.2 eV (11 to 27%), from the choice of bonds. In films with a metal, a harder search moved values by up to 0.4 eV (about half their size), and a large molecule's typical ones by far more."], "members": [{"member": "Si–C", "r²SCAN+rVV10": -1.22, "r²SCAN": -1.07, "rev-vdW-DF2": -1.05, "PBE0-D3(BJ)": -1.15}, {"member": "Si–O", "r²SCAN+rVV10": -0.44, "r²SCAN": -0.26, "rev-vdW-DF2": -0.42, "PBE0-D3(BJ)": -0.34}], "agreement": {"margin": 0.1, "all methods": {"on_each_member's_sign": {"agree": 2, "disagree": 0}, "on_each_pair's_order": {"agree": 1, "disagree": 0}}, "r²SCAN against r²SCAN+rVV10": {"on_each_member's_sign": {"agree": 2, "disagree": 0}, "on_each_pair's_order": {"agree": 1, "disagree": 0}, "mean_difference": 0.165, "mean_absolute_difference_as_percent_of_the_mean_size": 19.9, "mean_absolute_difference_in_changes_between_members_as_percent_of_their_mean_size": 3.8}, "rev-vdW-DF2 against r²SCAN+rVV10": {"on_each_member's_sign": {"agree": 2, "disagree": 0}, "on_each_pair's_order": {"agree": 1, "disagree": 0}, "mean_difference": 0.095, "mean_absolute_difference_as_percent_of_the_mean_size": 11.4, "mean_absolute_difference_in_changes_between_members_as_percent_of_their_mean_size": 19.2}, "PBE0-D3(BJ) against r²SCAN+rVV10": {"on_each_member's_sign": {"agree": 2, "disagree": 0}, "on_each_pair's_order": {"agree": 1, "disagree": 0}, "mean_difference": 0.085, "mean_absolute_difference_as_percent_of_the_mean_size": 10.2, "mean_absolute_difference_in_changes_between_members_as_percent_of_their_mean_size": 3.8}}}, {"quantity": "a typical top over the free gas, in eV", "methods_and_checks": ["Plane-wave PAW DFT in VASP 6.6.1, at Γ, in periodic amorphous cells with no surface, which a learned potential quenched or annealed and DFT relaxed. The learned potential PET-MAD searched the bonds, and r²SCAN+rVV10 repeated a few. The other methods are single points at its structures. A molecule H–Y splits across a bond M–X, to give M–Y and X–H. It reacts, with no second one to help it, and energies have no zero-point term. A top is a path's highest saddle, and its barrier counts from the lowest minimum found before it, inside the film. A lowest value is among the few bonds that DFT repeated, and a typical one is a mean over about three near the potential's median. Energies over the free gas include the strain of making room in a cell of fixed volume, which a surface would spare, and which can outweigh the bonds' own energies in a dense film or for a large molecule. At a metal, Y usually ends among several cations, of which M is only one and needn't be the nearest, so a film's different bonds can give much the same products. In a silicate X may have no second Si, so that the reaction there cuts no bridge between two Si. These reactions missed our thin check against measurements: the lowest energies of reaction were about 1.1 eV (530%) too low, the measured ones lay between our lowest and typical ones, and one of three orders was wrong. In small molecules all four functionals put such tops about 0.2 eV (15%) under CCSD(T)'s, so their agreement doesn't bound the error. A typical value is also unsure by about 0.2 eV (11 to 27%), from the choice of bonds. In films with a metal, a harder search moved values by up to 0.4 eV (about half their size), and a large molecule's typical ones by far more."], "members": [{"member": "Si–C", "note": "It's over 3 bonds.", "r²SCAN+rVV10": 1.87, "r²SCAN": 2.06, "rev-vdW-DF2": 1.87, "PBE0-D3(BJ)": 2.01}, {"member": "Si–O", "note": "It's over 3 bonds.", "r²SCAN+rVV10": 1.41, "r²SCAN": 1.59, "rev-vdW-DF2": 1.36, "PBE0-D3(BJ)": 1.51}], "agreement": {"margin": 0.1, "all methods": {"on_each_member's_sign": {"agree": 2, "disagree": 0}, "on_each_pair's_order": {"agree": 1, "disagree": 0}}, "r²SCAN against r²SCAN+rVV10": {"on_each_member's_sign": {"agree": 2, "disagree": 0}, "on_each_pair's_order": {"agree": 1, "disagree": 0}, "mean_difference": 0.185, "mean_absolute_difference_as_percent_of_the_mean_size": 11.3, "mean_absolute_difference_in_changes_between_members_as_percent_of_their_mean_size": 2.2}, "rev-vdW-DF2 against r²SCAN+rVV10": {"on_each_member's_sign": {"agree": 2, "disagree": 0}, "on_each_pair's_order": {"agree": 1, "disagree": 0}, "mean_difference": -0.025, "mean_absolute_difference_as_percent_of_the_mean_size": 1.5, "mean_absolute_difference_in_changes_between_members_as_percent_of_their_mean_size": 10.9}, "PBE0-D3(BJ) against r²SCAN+rVV10": {"on_each_member's_sign": {"agree": 2, "disagree": 0}, "on_each_pair's_order": {"agree": 1, "disagree": 0}, "mean_difference": 0.12, "mean_absolute_difference_as_percent_of_the_mean_size": 7.3, "mean_absolute_difference_in_changes_between_members_as_percent_of_their_mean_size": 8.7}}}, {"quantity": "a typical barrier, in eV", "methods_and_checks": ["Plane-wave PAW DFT in VASP 6.6.1, at Γ, in periodic amorphous cells with no surface, which a learned potential quenched or annealed and DFT relaxed. The learned potential PET-MAD searched the bonds, and r²SCAN+rVV10 repeated a few. The other methods are single points at its structures. A molecule H–Y splits across a bond M–X, to give M–Y and X–H. It reacts, with no second one to help it, and energies have no zero-point term. A top is a path's highest saddle, and its barrier counts from the lowest minimum found before it, inside the film. A lowest value is among the few bonds that DFT repeated, and a typical one is a mean over about three near the potential's median. Energies over the free gas include the strain of making room in a cell of fixed volume, which a surface would spare, and which can outweigh the bonds' own energies in a dense film or for a large molecule. At a metal, Y usually ends among several cations, of which M is only one and needn't be the nearest, so a film's different bonds can give much the same products. In a silicate X may have no second Si, so that the reaction there cuts no bridge between two Si. These reactions missed our thin check against measurements: the lowest energies of reaction were about 1.1 eV (530%) too low, the measured ones lay between our lowest and typical ones, and one of three orders was wrong. In small molecules all four functionals put such tops about 0.2 eV (15%) under CCSD(T)'s, so their agreement doesn't bound the error. A typical value is also unsure by about 0.2 eV (11 to 27%), from the choice of bonds. In films with a metal, a harder search moved values by up to 0.4 eV (about half their size), and a large molecule's typical ones by far more."], "members": [{"member": "Si–C", "note": "It's over 3 bonds.", "r²SCAN+rVV10": 2.41, "r²SCAN": 2.42, "rev-vdW-DF2": 2.33, "PBE0-D3(BJ)": 2.49}, {"member": "Si–O", "note": "It's over 3 bonds.", "r²SCAN+rVV10": 1.93, "r²SCAN": 1.96, "rev-vdW-DF2": 1.84, "PBE0-D3(BJ)": 1.99}], "agreement": {"margin": 0.1, "all methods": {"on_each_member's_sign": {"agree": 2, "disagree": 0}, "on_each_pair's_order": {"agree": 1, "disagree": 0}}, "r²SCAN against r²SCAN+rVV10": {"on_each_member's_sign": {"agree": 2, "disagree": 0}, "on_each_pair's_order": {"agree": 1, "disagree": 0}, "mean_difference": 0.02, "mean_absolute_difference_as_percent_of_the_mean_size": 0.9, "mean_absolute_difference_in_changes_between_members_as_percent_of_their_mean_size": 4.2}, "rev-vdW-DF2 against r²SCAN+rVV10": {"on_each_member's_sign": {"agree": 2, "disagree": 0}, "on_each_pair's_order": {"agree": 1, "disagree": 0}, "mean_difference": -0.085, "mean_absolute_difference_as_percent_of_the_mean_size": 3.9, "mean_absolute_difference_in_changes_between_members_as_percent_of_their_mean_size": 2.1}, "PBE0-D3(BJ) against r²SCAN+rVV10": {"on_each_member's_sign": {"agree": 2, "disagree": 0}, "on_each_pair's_order": {"agree": 1, "disagree": 0}, "mean_difference": 0.07, "mean_absolute_difference_as_percent_of_the_mean_size": 3.2, "mean_absolute_difference_in_changes_between_members_as_percent_of_their_mean_size": 4.2}}}, {"quantity": "a typical energy of reaction, in eV", "methods_and_checks": ["Plane-wave PAW DFT in VASP 6.6.1, at Γ, in periodic amorphous cells with no surface, which a learned potential quenched or annealed and DFT relaxed. The learned potential PET-MAD searched the bonds, and r²SCAN+rVV10 repeated a few. The other methods are single points at its structures. A molecule H–Y splits across a bond M–X, to give M–Y and X–H. It reacts, with no second one to help it, and energies have no zero-point term. A top is a path's highest saddle, and its barrier counts from the lowest minimum found before it, inside the film. A lowest value is among the few bonds that DFT repeated, and a typical one is a mean over about three near the potential's median. Energies over the free gas include the strain of making room in a cell of fixed volume, which a surface would spare, and which can outweigh the bonds' own energies in a dense film or for a large molecule. At a metal, Y usually ends among several cations, of which M is only one and needn't be the nearest, so a film's different bonds can give much the same products. In a silicate X may have no second Si, so that the reaction there cuts no bridge between two Si. These reactions missed our thin check against measurements: the lowest energies of reaction were about 1.1 eV (530%) too low, the measured ones lay between our lowest and typical ones, and one of three orders was wrong. In small molecules all four functionals put such tops about 0.2 eV (15%) under CCSD(T)'s, so their agreement doesn't bound the error. A typical value is also unsure by about 0.2 eV (11 to 27%), from the choice of bonds. In films with a metal, a harder search moved values by up to 0.4 eV (about half their size), and a large molecule's typical ones by far more."], "members": [{"member": "Si–C", "note": "It's over 3 bonds.", "r²SCAN+rVV10": -0.34, "r²SCAN": -0.16, "rev-vdW-DF2": -0.24, "PBE0-D3(BJ)": -0.2}, {"member": "Si–O", "note": "It's over 3 bonds.", "r²SCAN+rVV10": 0.73, "r²SCAN": 0.93, "rev-vdW-DF2": 0.78, "PBE0-D3(BJ)": 0.83}], "agreement": {"margin": 0.1, "all methods": {"on_each_member's_sign": {"agree": 2, "disagree": 0}, "on_each_pair's_order": {"agree": 1, "disagree": 0}}, "r²SCAN against r²SCAN+rVV10": {"on_each_member's_sign": {"agree": 2, "disagree": 0}, "on_each_pair's_order": {"agree": 1, "disagree": 0}, "mean_difference": 0.19, "mean_absolute_difference_as_percent_of_the_mean_size": 35.5, "mean_absolute_difference_in_changes_between_members_as_percent_of_their_mean_size": 1.9}, "rev-vdW-DF2 against r²SCAN+rVV10": {"on_each_member's_sign": {"agree": 2, "disagree": 0}, "on_each_pair's_order": {"agree": 1, "disagree": 0}, "mean_difference": 0.075, "mean_absolute_difference_as_percent_of_the_mean_size": 14.0, "mean_absolute_difference_in_changes_between_members_as_percent_of_their_mean_size": 4.7}, "PBE0-D3(BJ) against r²SCAN+rVV10": {"on_each_member's_sign": {"agree": 2, "disagree": 0}, "on_each_pair's_order": {"agree": 1, "disagree": 0}, "mean_difference": 0.12, "mean_absolute_difference_as_percent_of_the_mean_size": 22.4, "mean_absolute_difference_in_changes_between_members_as_percent_of_their_mean_size": 3.7}}}]}